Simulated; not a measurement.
{"formula": "CdCON2H4Cl2", "space_group": "P-1", "property": "point defect", "of": {"defect": "Cd vacancy"}, "method": {"name": "r²SCAN+rVV10 supercell at one k-point, searched from several starting structures in PBEsol, corrected for its size, and set against HSE06's band edges", "program": "VASP 6.6.1, with our DFT code for the band edges and the permittivity, and pydefect 0.10.1 for the correction"}, "notes": ["Charges from +2 to −2 were calculated, in a supercell of 88 atoms whose images lie 10.4 Å apart. There, at one mean-value k-point, away from Γ, VASP relaxed 49 defect structures with PBEsol, and then, with r²SCAN+rVV10, the best at each charge that the defect held. A relaxation stops, often at its first step in the second functional, once it is predicted to gain under 4 meV more in the first or 8 meV in the second, and that gain is counted. One that runs out of steps may have up to 50 meV left. The size correction (after Kumagai and Oba) uses a static permittivity of 4.6 to 6.9 by axis.", "Only the nearest neighbours are listed, so longer bonds may be left out.", "The remaining notes are on the crystal's structure and ground state.", "The gap in r²SCAN+rVV10 is typically 20 to 30% too narrow, by our tests."], "caution": "Some of these results are doubtful; see the notes after them.", "structure": {"cell": {"a": 3.739, "b": 8.072, "c": 9.648, "alpha": 76.63, "beta": 85.81, "gamma": 83.45}, "sites": [["Cd", "2i", 0.2633, 0.3823, 0.1828], ["C", "2i", 0.3221, 0.9713, 0.3135], ["O", "2i", 0.2145, 0.1228, 0.3245], ["N", "2i", 0.2288, 0.8386, 0.4151], ["N", "2i", 0.4802, 0.0613, 0.8011], ["H", "2i", 0.0828, 0.8579, 0.5041], ["H", "2i", 0.3343, 0.7182, 0.4134], ["H", "2i", 0.3727, 0.182, 0.801], ["H", "2i", 0.3698, 0.964, 0.8697], ["Cl", "2i", 0.19, 0.695, 0.9894], ["Cl", "2i", 0.2933, 0.5015, 0.6816]], "relaxed_in": "r²SCAN+rVV10", "starting_structure": "a measured one from the Crystallography Open Database"}, "values": {"stable_charges": null, "transition_levels": null, "formation_energy_with_fermi_level_at_valence_band_top_eV": null, "formation_energy_with_fermi_level_in_mid_gap_eV": null}, "ground_state": {"method": "r²SCAN+rVV10", "program": "our DFT code", "energy_above_hull_meV_per_atom": 11, "magnetic_order": "none"}, "notes_on_the_results": {"notes": ["The band edges are HSE06's, by our DFT code, 5.3 eV apart. Aligned by the mean electrostatic potential, HSE06's valence-band top lies 0.66 eV below r²SCAN+rVV10's, and its conduction-band bottom 0.32 eV above r²SCAN+rVV10's, whose gap is 4.28 eV with the supercell's settings. Unless it is said below, a deep level stays put while those edges move, so its depth changes by that edge's shift.", "The defect's levels aren't settled, since at a charge of +2 the whole cell rearranged. Started from the same rearrangement, the perfect supercell gains nothing that matters in PBEsol, so the rearrangement is the defect's own, and reaches too far for this cell.", "The study goes on without counting those runs of the defect, so none of the numbers below is settled. As the Fermi level rises through the gap, the defect's charge goes from 0 to −1, then −2. (0/−1) isn't settled: it comes out 1.17 eV above the valence-band top and 4.09 eV below the conduction-band bottom, but would move towards the trapped hole's level by as much as that one is too deep. The crossing (0/−2) doesn't depend on that, and lies 1.84 eV above the valence-band top. (−1/−2) lies 2.51 eV above the valence-band top and 2.74 eV below the conduction-band bottom: its hole traps itself on a single O (one with 1 C neighbour). That comes from the closed shell's own orbital, counted from the band edge, which avoids the self-interaction that spreads such a carrier. This level moves with that edge, so HSE06's shift is no part of its depth.", "At a charge of −2, its nearest O (at first 2.24 Å away) moves about 0.2 Å outwards, and its 4 nearest Cl (at first 2.57 to 2.67 Å away) move by 0.1 to 0.3 Å outwards. At a charge of 0, one Cl atom nearby moves 2.7 Å, into the empty site, and then has 1 O at 2.05 Å and 1 Cl at 2.21 Å. At a charge of −1 the defect has the trapped hole. 67% of its orbital is on one O, with 26% on one N nearby. The O's bond to C, of 1.25 Å, lengthens by 0.02 Å.", "Formation energy, not settled: 2.54 eV with the Fermi level in mid-gap (4.11 eV at the valence-band top and −2.72 eV at the conduction-band bottom), with a chemical potential, counted from the element at 0 K, of −0.91 eV for Cd, in equilibrium with solid NH₄Cl from the Materials Project, solid Cd(NH₃)₂Cl₂ from the Materials Project and solid NH₄CdCl₃ from the Materials Project. By these energies the crystal can't form from Cl₂, H₂, N₂ and O₂ at 1000 K and 1 bar (−1.20 eV for Cl, −0.71 eV for H, −1.03 eV for N and −1.10 eV for O), so, of the growths that its competing phases allow, the one that needs the least of those gases is taken, whether or not it is the best. Where the energy is below zero, the defect would form until it had moved the Fermi level. These energies put the crystal 8 meV per atom above its competing phases of other formulas, which is within the functional's error, so it is taken as level with them, which narrows the chemical potentials' range or fixes them.", "At a charge of −1 the defect can capture an electron from the conduction-band bottom, which frees 2.74 eV. Its luminescence isn't settled, since its levels aren't, so these numbers are only for information. The atoms then move, by 4.4 amu^½ Å in mass-weighted distance, and give 1.23 eV to phonons, so the emission peaks at 1.51 eV. Of that relaxation, 0.33 eV is the correction for the cell's size, mostly for the ions' polarisation beyond it. The motion and its forces are only those within the cell. By the forces that set off that motion, the phonons' mean energy is 119 meV, and so the Huang–Rhys factor is 10. That makes the band 0.90 eV wide at half its height in the cold, and 0.91 eV at 300 K. The two states' parabolas cross 0.46 eV up, which is the classical barrier to capture without light. Any error in HSE06's gap passes into these energies.", "At a charge of +2 and 0 at least one starting structure didn't settle, or rearranged the whole cell, and is left out. At a charge of 0 or above, the vacancy's holes can bond the anions around it in many ways. So further starting structures brought those anions together, or moved one towards the empty site. The most promising new structures, if any, were also relaxed in r²SCAN+rVV10, and count where it finds them clearly lower. A still lower one isn't ruled out. At a charge of +1, r²SCAN+rVV10's own state would be stable. It is left out, since this method can't put a further hole's energy on the same footing as the trapped first one's, so the defect may well turn positive.", "These further numbers aren't settled. A state at a charge of +1 isn't counted, since this method can't put a further, loosely held hole on the same footing as the trapped first one. If it is counted, then by r²SCAN+rVV10's own states, at +2, +1, 0, −1 and −2, without the trapped one, (+1/0) lies 0.22 eV above the valence-band top."], "on_the_method": {"known_error": "This sort of defect wasn't checked systematically, but donors' levels deeper than 0.1 eV were 0.4 eV from measured ones on average, and anion vacancies' 0.6 eV; formation energies were 0.5 eV off for Schottky and Frenkel pairs, nearly all in halides, and a like calculation of neutral oxygen vacancies was 0.8 eV off."}}, "run_times": {"this_property": ["Our DFT code, r²SCAN single point (22 atoms, 36 k-points): 17 s on 4 vCPUs (AMD EPYC).", "Our DFT code, r²SCAN single point (22 atoms, 144 k-points): 12 s on 16 vCPUs (AMD EPYC).", "Our DFT code, r²SCAN single point with band energies, 2 runs (22 atoms, 36 k-points): 7 s (bands at 29 k-points) and 14 s (bands at 131 k-points) on 16 vCPUs (AMD EPYC).", "Our DFT code, HSE06 single point with band energies (22 atoms, 20 k-points, bands at 2 k-points): 46 s on 16 vCPUs (AMD EPYC).", "Our DFT code, r²SCAN single point with band energies (22 atoms, 96 k-points, bands at 4 k-points): 9 s on 16 vCPUs (AMD EPYC).", "Our DFT code, r²SCAN DFPT Γ-point phonons, permittivity and Born charges with their ground state (22 atoms, 36 k-points, further k-points of its own for the field's response): 41 s on 16 vCPUs (AMD EPYC).", "pydefect, finite-size charge corrections, 42 runs: 2 to 5 s each on 4 vCPUs, summing to 1.9 min.", "Its runs, timed or not, include those on the perfect crystal, and any on an element, but not those behind its hull of competing phases."]}}